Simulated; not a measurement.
{"formula": "Zr5In4", "space_group": "P6_3/mcm", "property": "orbital make-up of the electronic states", "method": {"name": "r²SCAN, with Löwdin's projections of the states", "program": "our DFT code", "known_error": "In our tests on 61 crystals, our DFT code and VASP agreed within 0.05 eV on a centre and 1 point on a share nine times in ten, but another choice of orbitals often changes a share by 10 to 60% of itself, and typically moves a centre by 0.1 eV, or by 0.3 for an early metal's d and 0.7 for a metal's p."}, "notes": ["Our DFT code projects the states on free atoms' orbitals, made orthogonal by Löwdin's method, and our own script averages over energy, so counts and shares are approximate.", "A shell's centre is the mean energy of the middle 80% of its filled states, over all its element's atoms, and its marks are the means around their 10% and 90% points. Its count includes its share of the bonds, so a formally empty shell has one too.", "Energies are from the Fermi level, and states are counted down to −17 eV. A shell may have gaps between its marks, so its centre is a mean and needn't be a level. Weight in a distant band can pull a mark far out, and the centre too.", "Densities of states are of both spins, and are converged to about 5%, except beside narrow peaks and in dips. Those at the Fermi level are averaged over about 0.1 eV, so beside a steep edge they take in its tail.", "The rest of the states lies in shells that aren't named, such as most elements' outer s, or in no orbital, as between the atoms. Most metals' empty p shells aren't projected on, so their neighbours' counts and shares take in part of that weight.", "These states are calculated without spin–orbit coupling, which would split In 5p."], "caution": "The crystal's structure or ground state is in some doubt; see the notes after the results.", "values": {"filled_shells": {"Zr 4d": {"electrons_per_atom": 3.1, "centre_eV": -1.4, "lower_mark_eV": -4.5, "upper_mark_eV": -0.2}, "In 5s": {"electrons_per_atom": 1.1, "centre_eV": -5.83, "lower_mark_eV": -7.7, "upper_mark_eV": -3.1}, "In 5p": {"electrons_per_atom": 2.3, "centre_eV": -2.25, "lower_mark_eV": -5.5, "upper_mark_eV": -0.7}}, "states_at_the_fermi_level_per_eV_per_atom": 0.78, "mean_states_per_eV_per_atom_in_ranges_from_the_fermi_level": {"−1.5 to 0 eV": 0.97, "−0.3 to 0 eV": 0.96, "0 to 0.3 eV": 0.84, "0 to 1.5 eV": 0.64}, "shares_at_the_fermi_level_percent": {"Zr 4d": 78, "In 5p": 17, "In 5s": 1, "the rest": 4}, "states_at_the_fermi_level_per_eV_per_atom_of_its_element": {"Zr 4d": 1.08, "In 5s": 0.018, "In 5p": 0.3}}, "structure": {"cell": {"a": 8.809, "c": 5.997}, "sites": [["Zr", "4d", "1/3", "2/3", 0], ["Zr", "6g", 0.2929, 0, 0.25], ["In", "2b", 0, 0, 0], ["In", "6g", 0.6269, 0, 0.25]], "relaxed_in": "r²SCAN", "starting_structure": "a calculated one from the Alexandria database"}, "ground_state": {"method": "r²SCAN", "program": "our DFT code", "energy_above_hull_meV_per_atom": 29, "magnetic_order": "antiferromagnetic"}, "notes_on_the_results": {"notes": ["Within 1.5 eV of the Fermi level the density of states, per eV and atom and averaged over about 0.1 eV, is highest (1.21) at −1.40 eV. It stays above half of that from −2.18 to +0.58 eV, which reaches beyond those 1.5 eV. Within 1.5 eV of the Fermi level it is lowest (0.32) at +0.85 eV.", "The remaining notes are on the crystal's structure and ground state.", "DFT often gives a metal weak moments that the real one lacks, so this one's may not be real.", "In its magnetic order, a distortion shifts atoms by up to 0.01 Å, which is averaged out in the structure that is given."]}, "run_times": {"this_property": ["Our DFT code, r²SCAN single point with density of states (36 atoms, 75 k-points, 486-point k-mesh for the density of states, spin-polarised): 4.2 min on 16 vCPUs (AMD EPYC)."]}}